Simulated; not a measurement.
{"formula": "NaCuF4", "space_group": "P2_1/c", "property": "Bader charges", "method": {"name": "r²SCAN, with Bader's analysis of the density", "program": "our DFT code", "known_error": "In our tests on over 100 crystals, our DFT code's and VASP's mean charges of an element differed by 0.01 e in the median, and by about 0.3 e at most, in perchlorates, where our DFT code's match a calculation with all the electrons."}, "notes": ["A Bader charge is not an oxidation state: in a salt it's usually smaller, and in an alloy it also counts how the atoms share the space.", "Our own script averages the atoms' charges, and gives any maximum of the density on a bond between two like atoms of a non-metal or metalloid to those atoms.", "The remaining notes are on the crystal's structure and ground state.", "In our tests on oxides and fluorides of Cu or Ag that is beyond divalent, the gap in r²SCAN was typically 45 to 65% narrower than HSE06's, which may itself be too wide."], "caution": "The crystal's structure or ground state is in some doubt; see the notes after the results.", "structure": {"cell": {"a": 5.12, "b": 5.195, "c": 5.674, "beta": 104.1}, "sites": [["Na", "2a", 0, 0, 0], ["Cu", "2d", 0.5, 0, 0.5], ["F", "4e", 0.1909, 0.1547, 0.3843], ["F", "4e", 0.3639, 0.7254, 0.3293]], "relaxed_in": "r²SCAN", "starting_structure": "a calculated one from the Alexandria database"}, "values": {"mean_charges_e": {"Na": 0.92, "Cu": 1.61, "F": -0.63}, "mean_basin_volumes_Å3": {"Na": 8.3, "Cu": 8.3, "F": 14.2}}, "ground_state": {"method": "r²SCAN", "program": "our DFT code", "energy_above_hull_meV_per_atom": 38, "magnetic_order": "none"}, "notes_on_the_results": {"notes": ["The remaining notes are on the crystal's structure and ground state.", "The crystal lies 38 meV per atom above another structure of this formula, one from our own calculations in space group Cmc2_1."]}, "run_times": {"this_property": ["Our DFT code, r²SCAN single point with Bader charges (12 atoms, 280 k-points): 40 s on 4 vCPUs (Intel Xeon)."]}}